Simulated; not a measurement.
{"formula": "La2PdPtO6", "space_group": "C2/m", "property": "electric field gradients and quadrupole couplings", "method": {"name": "r²SCAN", "program": "dft", "known_error": "In our tests on 74 crystals, 83 quadrupole couplings of various elements lay typically 10% from the measured ones, and within 25% four times in five, though small ones can be far off."}, "notes": ["The gradients are for atoms at rest. Vzz is the tensor's principal value of largest size. A coupling is the size of eQVzz/h, for the isotope's tabulated quadrupole moment Q (Stone, IAEA, INDC(NDS)-0833, 2021). A site's number counts its element's sites in the structure's order.", "Spin–orbit coupling is left out, which can move the gradients at and beside Pt. In our tests it moved some heavy elements' by next to nothing, and Bi's in Bi₂Se₃ by over half."], "caution": "Some of these results are doubtful; see the notes after them.", "structure": {"cell": {"a": 10.638, "b": 5.369, "c": 5.138, "beta": 112.42}, "sites": [["La", "4i", 0.2344, 0, 0.7194], ["Pd", "2a", 0, 0, 0], ["Pt", "2d", 0, 0.5, 0.5], ["O", "4i", 0.3048, 0, 0.2145], ["O", "8j", 0.0805, 0.2487, 0.3144]], "relaxed_in": "r²SCAN", "starting_structure": "a calculated one from the Alexandria database"}, "values": {"sites": {"La": {"Vzz_1e21_V_per_m2": -16.1, "asymmetry": 0.87, "Vzz_axis": "at 20° to its shortest bond (to O)", "isotope": "139La", "quadrupole_coupling_size_MHz": 80.2, "highest_NQR_line_MHz": 15.8}, "Pd": {"Vzz_1e21_V_per_m2": null}, "Pt": {"Vzz_1e21_V_per_m2": null}, "O1": {"Vzz_1e21_V_per_m2": 10.9, "asymmetry": 0.28, "isotope": "17O", "quadrupole_coupling_size_MHz": 6.72, "highest_NQR_line_MHz": 1.99}, "O2": {"Vzz_1e21_V_per_m2": 11.4, "asymmetry": 0.88, "isotope": "17O", "quadrupole_coupling_size_MHz": 7.05, "highest_NQR_line_MHz": 1.9}}}, "ground_state": {"method": "r²SCAN", "program": "dft", "energy_above_hull_meV_per_atom": 58, "magnetic_order": "none"}, "notes_on_the_results": {"notes": ["In 10²¹ V/m², Vzz comes out as −4.75 (asymmetry 0.58) at Pd and +3.03 (asymmetry 0.13) at Pt. That isn't given as a value, since it's what is left of large parts that cancel, on which our codes have disagreed.", "Where the asymmetry is near 1, Vzz's sign and axis say little.", "The remaining notes are on the crystal's structure and ground state.", "In our tests on compounds of Rh, Ir, Pd, Pt or Au with oxygen or a halogen, so narrow a gap in r²SCAN was typically 45 to 65% narrower than HSE06's, which may itself be too wide."]}, "run_times": {"this_property": ["r²SCAN single point with electric field gradients (10 atoms, 294 k-points): 15 s on 4 vCPUs (AMD EPYC)."]}}